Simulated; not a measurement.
{"formula": "Zn5Ga2Al12", "space_group": "Immm", "property": "orbital make-up of the electronic states", "method": {"name": "r²SCAN, with Löwdin's projections of the states", "program": "our DFT code", "known_error": "In our tests on 61 crystals, our DFT code and VASP agreed within 0.05 eV on a centre and 1 point on a share nine times in ten, but another choice of orbitals often changes a share by 10 to 60% of itself, and typically moves a centre by 0.1 eV, or by 0.3 for an early metal's d and 0.7 for a metal's p."}, "notes": ["Our DFT code projects the states on free atoms' orbitals, made orthogonal by Löwdin's method, and our own script averages over energy, so counts and shares are approximate.", "A shell's centre is the mean energy of the middle 80% of its filled states, over all its element's atoms, and its marks are the means around their 10% and 90% points. Its count includes its share of the bonds, so a formally empty shell has one too.", "In our tests against measurement (in arXiv:1505.05245 and arXiv:2007.11150), r²SCAN put the d states of Zn and Cd 1.6 to 3.2 eV too high.", "Energies are from the Fermi level, and states are counted down to −17 eV. A shell may have gaps between its marks, so its centre is a mean and needn't be a level. Weight in a distant band can pull a mark far out, and the centre too.", "Densities of states are of both spins, and are converged to about 5%, except beside narrow peaks and in dips. Those at the Fermi level are averaged over about 0.1 eV, so beside a steep edge they take in its tail."], "caution": "Some of these results are doubtful; see the notes after them.", "values": {"filled_shells": {"Zn 3d": {"electrons_per_atom": 9.9, "centre_eV": -7.98, "lower_mark_eV": -8.3, "upper_mark_eV": -7.6}, "Ga 4s": {"electrons_per_atom": 1.2, "centre_eV": -6.1, "lower_mark_eV": -10.2, "upper_mark_eV": -1.3}, "Ga 4p": {"electrons_per_atom": 2.2, "centre_eV": -4.03, "lower_mark_eV": -8.6, "upper_mark_eV": -0.8}, "Al 3p": {"electrons_per_atom": 2.3, "centre_eV": -4.49, "lower_mark_eV": -9.0, "upper_mark_eV": -0.9}}, "states_at_the_fermi_level_per_eV_per_atom": 0.35, "mean_states_per_eV_per_atom_in_ranges_from_the_fermi_level": {"−1.5 to 0 eV": 0.32, "−0.3 to 0 eV": 0.34, "0 to 0.3 eV": 0.35, "0 to 1.5 eV": 0.37}, "shares_at_the_fermi_level_percent": {"Al 3p": 47, "Ga 4p": 9, "Ga 4s": 3, "Zn 3d": 1, "the rest": 40}, "states_at_the_fermi_level_per_eV_per_atom_of_its_element": {"Zn 3d": 0.017, "Ga 4s": 0.11, "Ga 4p": 0.29, "Al 3p": 0.26}}, "structure": {"cell": {"a": 3.955, "b": 7.935, "c": 19.7}, "sites": [["Zn", "2a", 0, 0, 0], ["Zn", "4i", 0, 0, 0.1997], ["Zn", "4j", 0.5, 0, 0.3008], ["Ga", "4h", 0, 0.2349, 0.5], ["Al", "4i", 0, 0, 0.4014], ["Al", "4j", 0.5, 0, 0.0985], ["Al", "8l", 0, 0.2513, 0.0981], ["Al", "8l", 0, 0.2513, 0.2997]], "relaxed_in": "r²SCAN", "starting_structure": "a calculated one from the Alexandria database"}, "ground_state": {"method": "r²SCAN", "program": "our DFT code", "energy_above_hull_meV_per_atom": 72, "magnetic_order": "none"}, "notes_on_the_results": {"notes": ["Within 1.5 eV of the Fermi level the density of states, per eV and atom and averaged over about 0.1 eV, is highest (0.40) at +1.40 eV. Within 1.5 eV of the Fermi level it is lowest (0.31) at −1.00 eV.", "The rest of the states lies in shells that aren't named, such as most elements' outer s, or in no orbital, as between the atoms. At the Fermi level it is so large that the named shells are a poor description. Most metals' empty p shells aren't projected on, so their neighbours' counts and shares take in part of that weight."]}, "run_times": {"this_property": ["Our DFT code, r²SCAN single point with density of states (19 atoms, 9×9×9 k-mesh, 17×17×17 k-mesh for the density of states): 2.1 min on 16 vCPUs (AMD EPYC)."]}}